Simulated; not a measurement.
{"formula": "Ga27As26N", "space_group": "F-43m", "property": "electric field gradients and quadrupole couplings", "method": {"name": "r²SCAN", "program": "dft", "known_error": "In our tests on 74 crystals, 83 quadrupole couplings of various elements lay typically 10% from the measured ones, and within 25% four times in five, though small ones can be far off."}, "notes": ["The gradients are for atoms at rest. Vzz is the tensor's principal value of largest size. A coupling is the size of eQVzz/h, for the isotope's tabulated quadrupole moment Q (Stone, IAEA, INDC(NDS)-0833, 2021). A site's number counts its element's sites in the structure's order."], "caution": "The crystal's structure or ground state is in some doubt; see the notes after the results.", "structure": {"cell": {"a": 16.871}, "sites": [["Ga", "4a", 0, 0, 0], ["Ga", "16e", 0.3213, 0.3213, 0.3213], ["Ga", "16e", 0.6671, 0.6671, 0.6671], ["Ga", "24f", 0.3336, 0, 0], ["Ga", "48h", 0.1663, 0.1663, 0.0005], ["As", "16e", 0.5837, 0.5837, 0.5837], ["As", "16e", 0.9167, 0.9167, 0.9167], ["As", "24g", 0.5829, 0.25, 0.25], ["As", "48h", 0.0863, 0.0863, 0.2503], ["N", "4c", 0.25, 0.25, 0.25]], "relaxed_in": "r²SCAN", "starting_structure": "a calculated one from the Open Quantum Materials Database"}, "values": {"sites": {"Ga1": {"Vzz_1e21_V_per_m2": 0.0}, "Ga2": {"Vzz_1e21_V_per_m2": -0.95, "asymmetry": 0.0, "isotope": "69Ga", "quadrupole_coupling_size_MHz": 3.92, "highest_NQR_line_MHz": 1.96}, "Ga3": {"Vzz_1e21_V_per_m2": 0.51, "asymmetry": 0.0, "isotope": "69Ga", "quadrupole_coupling_size_MHz": 2.09, "highest_NQR_line_MHz": 1.05}, "Ga4": {"Vzz_1e21_V_per_m2": -2.0, "asymmetry": 0.3, "isotope": "69Ga", "quadrupole_coupling_size_MHz": 8.26, "highest_NQR_line_MHz": 4.19}, "Ga5": {"Vzz_1e21_V_per_m2": 0.46, "asymmetry": 0.77, "isotope": "69Ga", "quadrupole_coupling_size_MHz": 1.9, "highest_NQR_line_MHz": 1.04}, "As1": {"Vzz_1e21_V_per_m2": -0.9, "asymmetry": 0.0, "Vzz_axis": "along ⟨111⟩ (towards a neighbouring Ga)", "isotope": "75As", "quadrupole_coupling_size_MHz": 6.79, "highest_NQR_line_MHz": 3.4}, "As2": {"Vzz_1e21_V_per_m2": -0.31, "asymmetry": 0.0, "Vzz_axis": "along ⟨111⟩ (towards a neighbouring Ga)", "isotope": "75As", "quadrupole_coupling_size_MHz": 2.31, "highest_NQR_line_MHz": 1.15}, "As3": {"Vzz_1e21_V_per_m2": 0.095, "asymmetry": 0.8, "Vzz_axis": "along ⟨110⟩", "isotope": "75As", "quadrupole_coupling_size_MHz": 0.713, "highest_NQR_line_MHz": 0.393}, "As4": {"Vzz_1e21_V_per_m2": 4.63, "asymmetry": 0.03, "Vzz_axis": "along ⟨110⟩", "isotope": "75As", "quadrupole_coupling_size_MHz": 34.8, "highest_NQR_line_MHz": 17.4}, "N": {"Vzz_1e21_V_per_m2": 0.0}}}, "ground_state": {"method": "r²SCAN", "program": "dft", "energy_above_hull_meV_per_atom": 34, "magnetic_order": "none"}, "notes_on_the_results": {"notes": ["By Löwdin's projections, As1's p orbital along the axis of Vzz holds 1.22 electrons, and the two across it 1.21 each on average; As2's p orbital along the axis of Vzz holds 1.21 electrons, and the two across it 1.21 each on average; As4's p orbital along the axis of Vzz holds 1.19 electrons, and the two across it 1.22 each on average. These counts move charge from anions to cations, so they compare only between sites with like neighbours, and to about 0.03 electron. In our tests an imbalance of under 0.2 electron followed the gradient poorly.", "The remaining notes are on the crystal's structure and ground state.", "In r²SCAN, a gap as narrow as this crystal's is often half the real one, or less."]}, "run_times": {"this_property": ["r²SCAN single point with electric field gradients (54 atoms, 4×4×4 k-mesh): 51 s on 16 vCPUs (AMD EPYC).", "r²SCAN single point (54 atoms, 4×4×4 k-mesh): 85 s on 16 vCPUs (AMD EPYC).", "Together these used 36 vCPU-minutes."]}}